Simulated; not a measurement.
{"formula": "NiGa", "space_group": "Pm-3m", "property": "relaxed structure and ground state", "method": {"name": "r²SCAN", "program": "dft", "in_general": "The crystal is relaxed with density functional theory in a plane-wave PAW code, using r²SCAN, a meta-GGA functional, with spin. DFT starts from a learned potential's guess (PET-MAD or PET-OMat) where that lies near the starting structure, and from the starting structure too where the guess goes far. A few collinear magnetic orders are tried wherever a moment survives, and the relaxation keeps the starting symmetry unless such an order lowers it. All this is at 0 K, for perfectly ordered crystals, without zero-point energy, spin–orbit coupling, a Hubbard U or long-range dispersion forces."}, "values": {"volume_Å3_per_atom": 11.92, "density_g_per_cm3": 8.95, "formation_energy_eV_per_atom": -0.361, "cohesive_energy_eV_per_atom": 4.11, "band_gap_eV": 0.0, "magnetic_order": "none"}, "structure": {"cell": {"a": 2.878}, "sites": [["Ni", "1a", 0, 0, 0], ["Ga", "1b", 0.5, 0.5, 0.5]], "relaxed_in": "r²SCAN", "starting_structure": "a measured one from the Crystallography Open Database", "before_relaxation": {"space_group": "Pm-3m", "cell": {"a": 2.886}, "sites": [["Ni", "1a", 0, 0, 0], ["Ga", "1b", 0.5, 0.5, 0.5]]}}, "measured": ["Measured at an unlisted temperature: a = 2.886 Å (Guérin and Guivarc’h, Journal of Applied Physics 66, 2122, 1989; COD 1523760). The relaxed volume is 0.8% smaller."], "notes_on_the_results": {"notes": ["Relaxed NiGa: space group Pm-3m, 2 atoms in the primitive cell, 11.92 Å³ per atom, 8.95 g/cm³", "Neighbours: Ni has 8 Ga at 2.49 Å and 6 Ni at 2.88 Å. Ga has 8 Ni at 2.49 Å and 6 Ga at 2.88 Å.", "Formation energy: −0.361 eV per atom, from ferromagnetic fcc Ni (space group Fm-3m) and α-Ga (space group Cmce).", "Magnetism: no moments. No lower state came from starting with parallel spins.", "Band gap (r²SCAN): none, so it is a metal. The density of states at the Fermi level, averaged over about 0.1 eV, is 0.40 per eV per atom."]}, "run_times": {"this_calculation": ["r²SCAN single point, 4 runs (2 atoms): from 3 s (500 k-points, spin-polarised) to 4 s (2,916 k-points, spin-polarised, light settings) on 4 vCPUs, summing to 13 s.", "r²SCAN relaxation, 2 runs (2 atoms): 4 s (3,456 k-points, 6 steps) and 5 s (8,192 k-points, 4 steps) on 4 vCPUs (AMD EPYC).", "r²SCAN single point with band energies (2 atoms, 2,048 k-points, bands at 288 k-points): 5 s on 4 vCPUs (Intel Xeon).", "Together these used 1.8 vCPU-minutes."]}}